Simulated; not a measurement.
{"formula": "Zr5Zn2Bi", "space_group": "I4/mcm", "property": "orbital make-up of the electronic states", "method": {"name": "r²SCAN, with Löwdin's projections of the states", "program": "our DFT code", "known_error": "In our tests on 61 crystals, our DFT code and VASP agreed within 0.05 eV on a centre and 1 point on a share nine times in ten, but another choice of orbitals often changes a share by 10 to 60% of itself, and typically moves a centre by 0.1 eV, or by 0.3 for an early metal's d and 0.7 for a metal's p."}, "notes": ["Our DFT code projects the states on free atoms' orbitals, made orthogonal by Löwdin's method, and our own script averages over energy, so counts and shares are approximate.", "A shell's centre is the mean energy of the middle 80% of its filled states, over all its element's atoms, and its marks are the means around their 10% and 90% points. Its count includes its share of the bonds, so a formally empty shell has one too.", "In our tests against measurement (in arXiv:1505.05245 and arXiv:2007.11150), r²SCAN put the d states of Zn and Cd 1.6 to 3.2 eV too high.", "Energies are from the Fermi level, and states are counted down to −17 eV. A shell may have gaps between its marks, so its centre is a mean and needn't be a level. Weight in a distant band can pull a mark far out, and the centre too.", "Densities of states are of both spins, and are converged to about 5%, except beside narrow peaks and in dips. Those at the Fermi level are averaged over about 0.1 eV, so beside a steep edge they take in its tail.", "The rest of the states lies in shells that aren't named, such as most elements' outer s, or in no orbital, as between the atoms. Most metals' empty p shells aren't projected on, so their neighbours' counts and shares take in part of that weight.", "These states are calculated without spin–orbit coupling, which would split Bi 6p.", "The remaining notes are on the crystal's structure and ground state.", "r²SCAN can give a metal moments that are too large, or that the real one lacks, and can choose the wrong order."], "values": {"filled_shells": {"Zr 4d": {"electrons_per_atom": 3.2, "centre_eV": -1.51, "lower_mark_eV": -4.5, "upper_mark_eV": -0.3}, "Zn 3d": {"electrons_per_atom": 9.9, "centre_eV": -7.08, "lower_mark_eV": -7.3, "upper_mark_eV": -6.9}, "Bi 6s": {"electrons_per_atom": 1.6, "centre_eV": -11.9, "lower_mark_eV": -12.1, "upper_mark_eV": -10.0}, "Bi 6p": {"electrons_per_atom": 3.7, "centre_eV": -3.62, "lower_mark_eV": -4.8, "upper_mark_eV": -1.8}}, "states_at_the_fermi_level_per_eV_per_atom": 0.63, "mean_states_per_eV_per_atom_in_ranges_from_the_fermi_level": {"−1.5 to 0 eV": 1.05, "−0.3 to 0 eV": 0.72, "0 to 0.3 eV": 0.88, "0 to 1.5 eV": 0.69}, "shares_at_the_fermi_level_percent": {"Zr 4d": 86, "Bi 6p": 1, "Zn 3d": 1, "the rest": 12}, "states_at_the_fermi_level_per_eV_per_atom_of_its_element": {"Zr 4d": 0.86, "Zn 3d": 0.017, "Bi 6s": 0.012, "Bi 6p": 0.07}}, "structure": {"cell": {"a": 7.292, "c": 12.924}, "sites": [["Zr", "4c", 0, 0, 0], ["Zr", "16l", 0.1616, 0.6616, 0.1447], ["Zn", "8h", 0.3701, 0.8701, 0], ["Bi", "4a", 0, 0, 0.25]], "relaxed_in": "r²SCAN", "starting_structure": "a calculated one from the Alexandria database"}, "ground_state": {"method": "r²SCAN", "program": "our DFT code", "energy_above_hull_meV_per_atom": 53, "magnetic_order": "ferromagnetic"}, "notes_on_the_results": {"notes": ["Within 1.5 eV of the Fermi level the density of states, per eV and atom and averaged over about 0.1 eV, is highest (1.33) at −1.00 eV. It stays above half of that from −1.58 to −0.08 eV, which reaches beyond those 1.5 eV. Within 1.5 eV of the Fermi level it is lowest (0.42) at +1.35 eV."]}, "run_times": {"this_property": ["Our DFT code, r²SCAN single point with density of states (16 atoms, 6×6×6 k-mesh, 11×11×11 k-mesh for the density of states, spin-polarised): 1.8 min on 16 vCPUs (Intel Xeon)."]}}